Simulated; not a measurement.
{"material": "amorphous SiO₂/largely crystalline HfO₂ with an oxide layer of 50% C and 50% Ca", "family": "dipole layers between amorphous silica and largely crystalline hafnia", "design": {"dopant": "C", "codopant": "Ca", "share": 50}, "added_cations_1e14_per_cm2": {"C": 3.63, "Ca": 3.63}, "method": "Learned potentials made this structure. NEP89 quenched the two films, and PET-MAD relaxed them, and then, with every mass set to 25 u, melted the middle of the stack at 5000 K, held it at 3200 K for 4.5 ps, cooled it to 1400 K in 9 ps and then to 100 K, and relaxed it. r²SCAN at 500 eV (PAW, Γ point, dipole correction) then relaxed it for up to 12 steps, towards 0.12 eV/Å. Atoms tagged 0 stayed where the potentials put them, and those tagged 2 moved as one body. The undoped stacks' and crystalline oxides' values were calculated beforehand in the DFT code, with the same PAW files. A threshold shift is the vacuum step of a blank, which is the same stack with a layer of HfO₂, less this stack's. In trials with C alone, no chain of bonds joined the silica to the hafnia in 12 of 16 cells. The shift of such a cell is that of two separate faces with the oxide between them, and not of a bonded gate stack. About half of the carbon was free CO₂.", "check_against_measurements": "This method missed its check: for six elements, differences between mean shifts were 0.32 V off, where 0.25 was allowed and predicting no change gives 0.44. That supports a large change's direction, and not its size. The other quantities are unchecked. No measured shift was compared for C. No measured shift was compared for Ca.", "limits": "There is no silicon channel, gate metal or fixed charge, and the layer was put at the interface by hand. The potentials have no explicit long-range electrostatics. PET-MAD's energies favour large dipoles more than r²SCAN's do, so it probably exaggerates differences between layers. The slab's free faces can set its gap. The melt's height is fixed by an assumed volume for each oxide, which the added thickness mostly repeats.", "note": "This is one small glass. Its step scatters from glass to glass by 0.6 to 1.2 V, depending on the layer, so only the mean of many is a prediction. A state's shares are as the DFT code divides it among the atoms, and another division would give other shares.", "zero_of_the_shifts": "The blank only adds HfO₂ to HfO₂, which should shift nothing, yet its vacuum step lies 0.26 ± 0.05 V from that of the stack with no layer, for an unknown cause. So the zero of these shifts is unsure by about that much, and those from the blank were mostly more negative than the measured ones.", "threshold_shift_of_all_cells_V": {"mean": -0.777, "standard_error": 0.092, "cells": 124, "mean_from_the_stack_with_no_layer": -0.517}, "r2SCAN": {"vacuum_step_hafnia_less_silica_eV": -1.024, "slab_gap_eV": 4.257, "highest_filled_state_shares": {"Si": 0.0, "O": 0.94, "Hf": 0.03, "C": 0.02, "Ca": 0.01}, "lowest_empty_state_shares": {"Si": 0.28, "O": 0.61, "Hf": 0.03, "C": 0.03, "Ca": 0.06}, "threshold_shift_V": -0.909, "largest_force_left_eV_per_angstrom": 0.711, "dopants": {"C": {"effective_coordination_number": 2.69, "oxygen_bond_angstrom": 1.247, "share_of_its_oxygens_on_Si": 0.09, "share_of_its_oxygens_on_Hf": 0.45}, "Ca": {"effective_coordination_number": 4.69, "oxygen_bond_angstrom": 2.335, "share_of_its_oxygens_on_Si": 0.5, "share_of_its_oxygens_on_Hf": 0.31}}, "Si_O_Si_bridges": 44, "oxygens_on_one_Si": 8, "O_O_bonds": 0}, "structure_from_the_learned_potentials": {"cell_angstrom": [10.5, 10.5, 30.0], "elements": "Si O O O O Si Si O O O Si O Si O O Si Si O Si Si O O O O O O O Si O O Si O O O O O O O Si O Si Si O O Si O Si O O O O Si O O O O Si O O O Si O O Si O O Si O O Si Si Si O Hf Hf O O O O O O O O Hf O Hf O O O O O Hf O Hf O Hf O O O O O Hf Hf O O Hf Hf O O O O O Hf Hf O O O O Hf Hf O O O O Hf Hf O O O O Hf Hf O O Hf Hf O Hf Hf O O O Hf O O O O C O O O O Ca Ca C C C O O Ca O Ca O O", "tags": "00000101101101110010101010110010110000110110010101101101111000011010010022122212111111222121212112212111221211122211112212211211122222211221221111111111111111111111", "positions_angstrom": [[2.89, 8.423, 6.073], [7.888, 6.806, 6.421], [8.286, 2.009, 7.399], [9.665, 8.575, 5.925], [4.387, 8.602, 5.497], [9.583, 2.502, 14.167], [6.776, 9.222, 8.954], [4.276, 3.272, 10.222], [3.921, 5.463, 13.135], [8.072, 8.752, 8.09], [10.063, 0.24, 12.474], [1.343, 4.878, 13.176], [1.938, 3.24, 7.14], [7.441, 10.419, 9.818], [9.732, 3.404, 12.815], [8.982, 4.985, 10.141], [1.843, 8.073, 8.614], [3.144, 2.26, 6.66], [10.255, 4.946, 12.792], [1.388, 6.0, 6.614], [6.508, 1.974, 10.835], [4.971, 0.527, 5.908], [0.764, 9.597, 12.289], [1.742, 9.541, 5.715], [7.912, 4.036, 16.382], [8.966, 5.626, 8.609], [6.369, 4.643, 14.348], [7.006, 3.444, 15.18], [0.643, 9.047, 8.073], [0.4, 2.81, 6.836], [0.128, 2.258, 10.194], [2.182, 4.626, 6.377], [5.92, 10.278, 12.09], [7.965, 2.362, 14.404], [7.006, 9.18, 5.662], [5.868, 2.868, 6.352], [1.496, 6.551, 8.146], [10.315, 5.756, 6.317], [2.043, 8.659, 11.724], [7.572, 5.115, 10.83], [8.16, 8.385, 6.496], [7.137, 0.509, 11.291], [5.602, 7.806, 12.822], [10.125, 0.452, 6.445], [8.85, 5.644, 6.986], [1.616, 2.593, 10.861], [0.329, 9.528, 6.535], [1.87, 8.308, 10.168], [4.987, 1.571, 8.411], [9.662, 3.508, 9.91], [2.03, 7.247, 12.494], [9.874, 1.693, 7.417], [10.1, 1.244, 11.283], [8.41, 7.752, 12.692], [2.157, 7.042, 5.637], [5.871, 8.464, 10.187], [5.191, 8.856, 11.678], [2.597, 5.11, 10.863], [10.054, 5.592, 11.307], [5.635, 9.435, 7.827], [4.702, 1.822, 6.819], [6.578, 3.609, 8.713], [3.113, 8.473, 7.69], [2.532, 5.686, 12.412], [10.227, 1.007, 13.905], [1.97, 3.516, 8.725], [2.674, 3.64, 10.184], [10.328, 1.296, 8.902], [8.047, 4.34, 6.522], [5.617, 2.583, 9.572], [7.188, 3.207, 7.244], [5.518, 9.542, 6.214], [3.504, 2.05, 22.675], [0.003, 0.58, 24.068], [1.88, 9.741, 17.563], [6.999, 2.05, 22.68], [5.248, 4.537, 24.445], [5.254, 6.978, 24.496], [5.589, 0.396, 15.338], [5.255, 9.787, 24.441], [8.858, 5.86, 20.057], [1.698, 8.494, 20.918], [3.451, 2.989, 18.963], [3.495, 4.574, 20.35], [1.933, 8.219, 16.336], [10.454, 4.76, 20.334], [0.0, 4.578, 22.488], [10.498, 7.301, 22.683], [0.008, 9.829, 22.484], [8.9, 3.373, 20.831], [1.756, 9.784, 24.439], [8.724, 2.252, 19.131], [3.501, 4.578, 22.489], [3.554, 9.255, 20.338], [0.001, 2.052, 22.682], [6.958, 5.135, 19.993], [1.833, 5.661, 19.577], [3.501, 7.299, 22.685], [8.749, 4.537, 24.443], [1.704, 1.331, 17.32], [7.006, 7.297, 22.676], [6.889, 9.724, 20.303], [0.07, 9.594, 20.311], [8.731, 8.895, 20.78], [1.755, 1.726, 24.491], [3.504, 0.58, 24.066], [9.409, 5.263, 15.92], [8.747, 6.982, 24.503], [0.303, 9.047, 18.412], [0.008, 3.397, 18.732], [3.24, 5.409, 16.764], [3.507, 9.824, 22.484], [7.002, 5.831, 24.072], [8.75, 3.167, 22.97], [3.152, 8.422, 18.558], [5.041, 5.729, 20.11], [7.241, 1.176, 20.032], [10.244, 1.033, 19.863], [7.0, 0.582, 24.07], [8.751, 8.417, 22.968], [5.152, 3.26, 20.881], [1.749, 4.534, 24.444], [8.755, 9.79, 24.436], [6.966, 3.464, 18.886], [2.09, 6.665, 17.632], [1.751, 8.415, 22.967], [8.075, 9.731, 16.198], [1.675, 3.347, 20.87], [5.699, 2.597, 15.775], [5.249, 1.73, 24.498], [5.25, 3.169, 22.97], [5.254, 8.415, 22.969], [1.745, 6.976, 24.497], [7.002, 9.827, 22.487], [10.497, 5.83, 24.073], [5.402, 2.06, 19.304], [6.735, 6.314, 18.19], [1.752, 3.168, 22.968], [3.498, 5.829, 24.075], [2.176, 0.162, 19.664], [8.749, 1.73, 24.497], [7.002, 4.575, 22.488], [1.562, 2.01, 19.238], [10.32, 3.325, 15.353], [9.514, 5.719, 14.013], [3.579, 9.239, 11.758], [5.367, 8.452, 20.847], [7.994, 10.201, 17.342], [6.22, 7.31, 16.25], [5.237, 1.175, 17.391], [8.461, 0.897, 17.596], [0.548, 5.567, 16.957], [4.684, 5.997, 15.17], [6.84, 9.187, 14.41], [8.846, 7.914, 11.624], [5.529, 1.319, 16.154], [7.075, 6.81, 17.064], [8.37, 0.005, 12.356], [9.259, 8.139, 10.57], [1.77, 3.591, 16.412], [7.434, 9.537, 18.323], [6.082, 5.543, 12.287], [8.325, 6.789, 16.693], [4.911, 0.252, 19.968]]}, "structure_after_r2SCAN": {"cell_angstrom": [10.5, 10.5, 30.0], "elements": "Si O O O O Si Si O O O Si O Si O O Si Si O Si Si O O O O O O O Si O O Si O O O O O O O Si O Si Si O O Si O Si O O O O Si O O O O Si O O O Si O O Si O O Si O O Si Si Si O Hf Hf O O O O O O O O Hf O Hf O O O O O Hf O Hf O Hf O O O O O Hf Hf O O Hf Hf O O O O O Hf Hf O O O O Hf Hf O O O O Hf Hf O O O O Hf Hf O O Hf Hf O Hf Hf O O O Hf O O O O C O O O O Ca Ca C C C O O Ca O Ca O O", "tags": "00000101101101110010101010110010110000110110010101101101111000011010010022122212111111222121212112212111221211122211112212211211122222211221221111111111111111111111", "positions_angstrom": [[2.89, 8.423, 6.073], [7.888, 6.806, 6.421], [8.286, 2.009, 7.399], [9.665, 8.575, 5.925], [4.387, 8.602, 5.497], [9.508, 2.507, 14.042], [6.776, 9.222, 8.954], [4.274, 3.325, 10.208], [3.816, 5.264, 13.163], [8.072, 8.752, 8.09], [10.018, 0.206, 12.445], [1.258, 4.861, 13.215], [1.938, 3.24, 7.14], [7.407, 10.447, 9.79], [9.703, 3.377, 12.671], [8.994, 4.98, 10.127], [1.843, 8.073, 8.614], [3.144, 2.26, 6.66], [10.166, 4.934, 12.752], [1.388, 6.0, 6.614], [6.44, 1.965, 10.847], [4.971, 0.527, 5.908], [0.692, 9.534, 12.268], [1.742, 9.541, 5.715], [7.798, 3.864, 16.32], [8.966, 5.626, 8.609], [6.478, 4.762, 14.197], [6.92, 3.462, 14.993], [0.643, 9.047, 8.073], [0.4, 2.81, 6.836], [0.12, 2.247, 10.198], [2.182, 4.626, 6.377], [5.875, 10.207, 12.025], [7.881, 2.394, 14.2], [7.006, 9.18, 5.662], [5.868, 2.868, 6.352], [1.496, 6.551, 8.146], [10.315, 5.756, 6.317], [1.991, 8.619, 11.722], [7.588, 5.074, 10.828], [8.16, 8.385, 6.496], [7.084, 0.498, 11.268], [5.426, 7.699, 12.706], [10.125, 0.452, 6.445], [8.85, 5.644, 6.986], [1.617, 2.573, 10.862], [0.329, 9.528, 6.535], [1.807, 8.23, 10.177], [4.987, 1.571, 8.411], [9.675, 3.506, 9.879], [2.058, 7.217, 12.515], [9.874, 1.693, 7.417], [10.107, 1.192, 11.249], [8.3, 7.808, 12.769], [2.157, 7.042, 5.637], [5.857, 8.439, 10.142], [5.103, 8.808, 11.596], [2.528, 5.097, 10.872], [10.067, 5.601, 11.271], [5.635, 9.435, 7.827], [4.702, 1.822, 6.819], [6.578, 3.609, 8.713], [3.113, 8.473, 7.69], [2.466, 5.637, 12.426], [10.171, 1.01, 13.848], [1.97, 3.516, 8.725], [2.652, 3.636, 10.184], [10.328, 1.296, 8.902], [8.047, 4.34, 6.522], [5.602, 2.591, 9.561], [7.188, 3.207, 7.244], [5.518, 9.542, 6.214], [2.871, 2.571, 22.023], [-0.629, 1.101, 23.416], [1.317, 10.276, 16.926], [6.367, 2.571, 22.027], [4.616, 5.058, 23.792], [4.622, 7.499, 23.843], [5.368, 0.5, 14.993], [4.623, 10.308, 23.789], [8.318, 6.489, 19.68], [1.059, 9.113, 20.268], [2.853, 3.621, 18.194], [2.924, 5.122, 19.701], [1.431, 8.709, 15.742], [9.894, 5.349, 19.72], [-0.632, 5.099, 21.835], [9.865, 7.822, 22.03], [-0.624, 10.35, 21.831], [8.184, 3.97, 20.124], [1.124, 10.305, 23.786], [8.041, 2.897, 18.304], [2.868, 5.099, 21.837], [2.928, 9.898, 19.738], [-0.631, 2.573, 22.029], [6.471, 5.575, 19.612], [1.302, 6.262, 18.997], [2.869, 7.82, 22.033], [8.117, 5.058, 23.791], [1.295, 1.835, 16.64], [6.373, 7.818, 22.024], [6.268, 10.285, 19.663], [-0.539, 10.274, 19.654], [8.131, 9.523, 20.141], [1.123, 2.247, 23.839], [2.872, 1.101, 23.414], [9.348, 5.182, 15.838], [8.115, 7.503, 23.85], [-0.276, 9.662, 17.799], [-0.675, 4.133, 18.018], [3.232, 6.083, 16.317], [2.875, 10.345, 21.832], [6.369, 6.352, 23.42], [8.117, 3.688, 22.318], [2.628, 9.028, 17.957], [4.544, 6.178, 19.575], [6.63, 1.716, 19.25], [9.618, 1.714, 19.09], [6.368, 1.103, 23.418], [8.119, 8.938, 22.315], [4.438, 3.686, 20.27], [1.117, 5.055, 23.791], [8.123, 10.311, 23.783], [6.227, 4.042, 18.322], [1.858, 7.212, 17.034], [1.118, 8.936, 22.315], [8.079, 9.957, 15.807], [1.065, 3.874, 20.183], [5.508, 2.714, 15.402], [4.617, 2.251, 23.845], [4.618, 3.69, 22.318], [4.622, 8.936, 22.316], [1.113, 7.497, 23.845], [6.37, 10.348, 21.834], [9.864, 6.351, 23.421], [4.753, 2.608, 18.653], [6.405, 6.77, 17.764], [1.12, 3.689, 22.315], [2.866, 6.35, 23.422], [1.549, 0.812, 19.042], [8.117, 2.251, 23.845], [6.37, 5.096, 21.836], [0.924, 2.624, 18.456], [10.239, 3.373, 15.179], [9.358, 5.681, 13.922], [3.509, 9.254, 11.685], [4.727, 9.009, 20.198], [7.65, 10.54, 16.821], [6.377, 7.692, 15.766], [4.476, 1.391, 16.836], [7.931, 1.292, 16.974], [0.619, 5.832, 16.302], [4.852, 6.334, 14.859], [6.751, 9.296, 14.223], [8.661, 7.899, 11.666], [5.136, 1.448, 15.739], [7.003, 7.084, 16.705], [8.318, 0.012, 12.31], [9.01, 8.049, 10.576], [2.012, 4.14, 15.575], [6.888, 9.952, 17.707], [5.932, 5.403, 12.104], [8.237, 6.76, 16.496], [4.308, 0.853, 19.459]]}, "run_times": ["melt and quench of 2 cells with the learned potential PET-MAD, 64 runs (164 atoms): 2,156 to 4,932 s each on 4 vCPUs (AMD EPYC, Intel Xeon).", "r²SCAN relaxation, 125 runs (164 atoms): 141 to 1,114 s each on 16 vCPUs (AMD EPYC, Intel Xeon).", "HSE06 single point, 4 runs (164 atoms): 451 to 696 s each on 16 vCPUs (AMD EPYC)."]}